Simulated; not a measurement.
{"formula": "NiRu2Ir2", "space_group": "C2/c", "property": "electric field gradients and quadrupole couplings", "method": {"name": "r²SCAN", "program": "our DFT code", "known_error": "These runs use our DFT code's usual PAW data, as the ground state did."}, "notes": ["The gradients are for atoms at rest. Vzz is the tensor's principal value of largest size. A coupling is the size of eQVzz/h, for the isotope's tabulated quadrupole moment Q (Stone, IAEA, INDC(NDS)-0833, 2021).", "Spin–orbit coupling is left out, which can move the gradients at and beside Ir. In our tests it moved some heavy elements' by next to nothing, and Bi's in Bi₂Se₃ by over half.", "The gradients are those of the magnetic state, whose order, uneven filling of the orbitals or slight distortion can give a site a gradient or an asymmetry that the structure's symmetry forbids. Where it makes a site's atoms differ, the largest is given. An NQR line leaves out the hyperfine field of that order, which would split it."], "caution": "Some of these results are doubtful; see the notes after them.", "values": {"sites": {"Ni": {"Vzz_1e21_V_per_m2": 0.52, "asymmetry": 0.81, "isotope": "61Ni", "quadrupole_coupling_size_MHz": 2.03, "highest_NQR_line_MHz": 1.12}, "Ru": {"Vzz_1e21_V_per_m2": -2.01, "asymmetry": 0.25, "isotope": "101Ru", "quadrupole_coupling_size_MHz": 22.3, "highest_NQR_line_MHz": 6.62}, "Ir": {"Vzz_1e21_V_per_m2": -2.19, "asymmetry": 0.7, "Vzz_axis": "towards a neighbouring Ru", "isotope": "191Ir", "quadrupole_coupling_size_MHz": 43.2, "highest_NQR_line_MHz": 23.3}}}, "structure": {"cell": {"a": 9.012, "b": 4.641, "c": 6.806, "beta": 111.11}, "sites": [["Ni", "4e", 0, 0.1659, 0.25], ["Ru", "8f", 0.1021, 0.3325, 0.9494], ["Ir", "8f", 0.1961, 0.165, 0.6449]], "relaxed_in": "r²SCAN", "starting_structure": "a calculated one from the Alexandria database"}, "ground_state": {"method": "r²SCAN", "program": "our DFT code", "energy_above_hull_meV_per_atom": 62, "magnetic_order": "ferromagnetic"}, "notes_on_the_results": {"notes": ["By Löwdin's projections in our DFT code, Ir's d orbitals hold 7.85 electrons, and dxy + dx²−y² − (dxz + dyz)/2 − dz² is −0.06, with z along the axis of Vzz. These counts move charge from anions to cations, so they compare only between sites with like neighbours, and to about 0.03 electron. A positive imbalance makes Vzz more positive, but uneven p orbitals, which aren't counted, often outweigh it.", "The gradient at Ir is less sure than the known error says.", "The gradient at Ni is less sure than the known error says. In our repeats of gradients over 0.3 × 10²¹ V/m² that passed our other checks, our DFT code's and VASP's sizes differed by over a quarter at 17 of 48 sites of Ni, against 4% of the sites of most other elements.", "At Ni and Ru, a coarser mesh of k-points may change the gradient by up to a quarter, or by 0.04 × 10²¹ V/m² where it is small.", "Where the asymmetry is near 1, Vzz's sign and axis say little.", "The remaining notes are on the crystal's structure and ground state.", "DFT often gives a metal weak moments that the real one lacks, so this one's may not be real."]}, "run_times": {"this_property": ["Our DFT code, r²SCAN single point with electric field gradients (10 atoms, 3,200 k-points, spin-polarised): 7.4 min on 16 vCPUs (Intel Xeon).", "Our DFT code, r²SCAN single point with electric field gradients on a coarser k-mesh as a check (10 atoms, 1,568 k-points, spin-polarised): 3.1 min on 16 vCPUs (Intel Xeon).", "Our DFT code, r²SCAN single point (10 atoms, 720 k-points, spin-polarised): 58 s on 16 vCPUs (AMD EPYC).", "Together these used 3.1 vCPU-hours."]}}